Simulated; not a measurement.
{"formula": "Ca2Pt2Bi", "space_group": "C2/c", "property": "orbital make-up of the electronic states", "method": {"name": "r²SCAN, with Löwdin's projections of the states", "program": "our DFT code", "known_error": "In our tests on 61 crystals, our DFT code and VASP agreed within 0.05 eV on a centre and 1 point on a share nine times in ten, but another choice of orbitals often changes a share by 10 to 60% of itself, and typically moves a centre by 0.1 eV, or by 0.3 for an early metal's d and 0.7 for a metal's p."}, "notes": ["Our DFT code projects the states on free atoms' orbitals, made orthogonal by Löwdin's method, and our own script averages over energy, so counts and shares are approximate.", "A shell's centre is the mean energy of the middle 80% of its filled states, over all its element's atoms, and its marks are the means around their 10% and 90% points. Its count includes its share of the bonds, so a formally empty shell has one too.", "Energies are from the Fermi level, and states are counted down to −12 eV, or −17 for Bi 6s and Bi 6p. A shell may have gaps between its marks, so its centre is a mean and needn't be a level. Weight in a distant band can pull a mark far out, and the centre too.", "Densities of states are of both spins, and are converged to about 5%, except beside narrow peaks and in dips. Those at the Fermi level are averaged over about 0.1 eV, so beside a steep edge they take in its tail.", "The rest of the states lies in shells that aren't named, such as most elements' outer s, or in no orbital, as between the atoms. Most metals' empty p shells aren't projected on, so their neighbours' counts and shares take in part of that weight.", "The empty d shell of Ca is projected on for the shares, and not for the counts.", "The d shell of Ca is wide enough to take in part of the neighbours' states, so its weight at the Fermi level can be too high.", "These states are calculated without spin–orbit coupling, which would split Bi 6p and Pt 5d."], "structure": {"cell": {"a": 10.091, "b": 5.65, "c": 8.387, "beta": 104.33}, "sites": [["Ca", "8f", 0.151, 0.1565, 0.1519], ["Pt", "8f", 0.137, 0.3707, 0.4883], ["Bi", "4e", 0, 0.6836, 0.25]], "relaxed_in": "r²SCAN", "starting_structure": "a calculated one from the Alexandria database"}, "values": {"filled_shells": {"Pt 5d": {"electrons_per_atom": 9.3, "centre_eV": -3.09, "lower_mark_eV": -4.5, "upper_mark_eV": -1.7}, "Bi 6s": {"electrons_per_atom": 1.8, "centre_eV": -11.52, "lower_mark_eV": -12.0, "upper_mark_eV": -6.1}, "Bi 6p": {"electrons_per_atom": 4.0, "centre_eV": -3.3, "lower_mark_eV": -5.6, "upper_mark_eV": -0.5}}, "states_at_the_fermi_level_per_eV_per_atom": 0.4, "mean_states_per_eV_per_atom_in_ranges_from_the_fermi_level": {"−1.5 to 0 eV": 0.41, "−0.3 to 0 eV": 0.49, "0 to 0.3 eV": 0.33, "0 to 1.5 eV": 0.39}, "shares_at_the_fermi_level_percent": {"Pt 5d": 32, "Bi 6p": 28, "Ca 3d": 23, "Bi 6s": 1, "the rest": 17}, "states_at_the_fermi_level_per_eV_per_atom_of_its_element": {"Ca 3d": 0.23, "Pt 5d": 0.32, "Bi 6s": 0.019, "Bi 6p": 0.56}}, "ground_state": {"method": "r²SCAN", "program": "our DFT code", "energy_above_hull_meV_per_atom": 58, "magnetic_order": "none"}, "notes_on_the_results": {"notes": ["Within 1.5 eV of the Fermi level the density of states, per eV and atom and averaged over about 0.1 eV, is highest (0.57) at +0.95 eV. Within 1.5 eV of the Fermi level it is lowest (0.22) at −0.95 eV."]}, "run_times": {"this_property": ["Our DFT code, r²SCAN single point with density of states, 2 runs (10 atoms, 245 k-points, 1,568-point k-mesh for the density of states): 41 to 48 s each on 16 vCPUs (AMD EPYC).", "Of these, the runs added for the analysis of the shells (methods run: r²SCAN) used 13 vCPU-minutes.", "Of these, the runs added for the analysis of the Fermi level (methods run: r²SCAN) used 11 vCPU-minutes.", "A calculation may also rest on runs that weren't added for it."]}}